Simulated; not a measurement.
{"formula": "C19H14O2", "space_group": "P-1", "property": "refractive index and optical absorption", "method": {"name": "r²SCAN+rVV10 by independent particles, moved to HSE06's gap, without excitons, local fields, phonons or spin–orbit coupling", "program": "dft", "known_error": "In our tests on three crystals of molecules or rare-gas atoms the refractive index was 6 to 9% too high, partly because their relaxed cells are denser than the measured ones."}, "notes": ["Local fields, which are strong in a molecule or a molecular ion, would lower the index most along its bonds, and can halve the birefringence, though they hardly changed a carbonate's.", "The onsets rest on HSE06's gap, which is too narrow in such crystals, and leave out excitons, which lower a real edge and so take back much of that error, or reverse it. In our two tests, that gap lay 0.3 and 0.4 eV above the measured edge of absorption.", "Coordinates of k are in the reciprocal axes of the conventional cell.", "The remaining notes are on the crystal's structure and ground state.", "In a crystal of molecules, the gap in r²SCAN+rVV10 was typically 35 to 45% narrower than by G₀W₀ in our tests."], "values": {"refractive_index_at_long_wavelengths": 1.81, "electronic_permittivity": 3.28, "refractive_index_at_589_nm": 1.86, "refractive_index_at_589_nm_by_polarisation": {"at 30° from c": 1.7, "at 33° from b": 1.9, "at 63° from b": 1.98}, "birefringence_at_long_wavelengths": 0.256, "birefringence_at_589_nm": 0.287, "abbe_number": 21, "onset_of_direct_absorption_at_1_per_μm_eV": 4.38, "onset_above_band_gap_eV": 0.1, "onset_of_direct_absorption_at_10_per_μm_eV": 4.68, "direct_absorption_at_589_nm_per_μm": 0, "efficiency_of_an_ideal_solar_cell_0.5_μm_thick_by_direct_absorption_percent": 0.0}, "structure": {"cell": {"a": 8.564, "b": 8.692, "c": 10.087, "alpha": 82.07, "beta": 72.11, "gamma": 66.39}, "sites": [["C", "2i", 0.023, 0.2528, 0.2929], ["C", "2i", 0.0551, 0.3825, 0.3303], ["C", "2i", 0.0683, 0.1446, 0.7804], ["C", "2i", 0.1093, 0.1462, 0.6361], ["C", "2i", 0.1612, 0.1229, 0.2109], ["C", "2i", 0.1769, 0.0176, 0.85], ["C", "2i", 0.2268, 0.3807, 0.2867], ["C", "2i", 0.2605, 0.0206, 0.5606], ["C", "2i", 0.291, 0.3978, 0.8361], ["C", "2i", 0.2979, 0.5428, 0.872], ["C", "2i", 0.3269, 0.8906, 0.7749], ["C", "2i", 0.3299, 0.1256, 0.1655], ["C", "2i", 0.3683, 0.8932, 0.6297], ["C", "2i", 0.3659, 0.2545, 0.2021], ["C", "2i", 0.4063, 0.5309, 0.2774], ["C", "2i", 0.4121, 0.6758, 0.3165], ["C", "2i", 0.4358, 0.2896, 0.7394], ["C", "2i", 0.4475, 0.7478, 0.8475], ["C", "2i", 0.4483, 0.5822, 0.8148], ["H", "2i", 0.0509, 0.7589, 0.1606], ["H", "2i", 0.0503, 0.5151, 0.6063], ["H", "2i", 0.024, 0.2441, 0.5825], ["H", "2i", 0.1098, 0.7477, 0.6721], ["H", "2i", 0.138, 0.0193, 0.1839], ["H", "2i", 0.1455, 0.0168, 0.9623], ["H", "2i", 0.1731, 0.3695, 0.8814], ["H", "2i", 0.1846, 0.6303, 0.9441], ["H", "2i", 0.2933, 0.0232, 0.4478], ["H", "2i", 0.2957, 0.7601, 0.3886], ["H", "2i", 0.4377, 0.0246, 0.1023], ["H", "2i", 0.43, 0.1771, 0.7098], ["H", "2i", 0.4599, 0.6982, 0.0391], ["H", "2i", 0.4857, 0.7953, 0.5703], ["O", "2i", 0.2496, 0.5086, 0.3345], ["O", "2i", 0.3757, 0.779, 0.9934]], "relaxed_in": "r²SCAN+rVV10", "starting_structure": "a measured one from the Crystallography Open Database"}, "ground_state": {"method": "r²SCAN+rVV10", "program": "dft", "energy_above_hull_meV_per_atom": 195, "magnetic_order": "none"}, "notes_on_the_results": {"notes": ["Every transition is moved up by 0.78 eV, which makes the least direct gap 4.37 eV, as in HSE06. The band gap in HSE06 is 4.28 eV, and without phonons nothing is absorbed between the two.", "The transition across r²SCAN+rVV10's least direct gap, at a point near k = (0.09, 0.1, −0.45), is weak: its Kane energy 2|p|²/m is 0.18 eV, as a mean over polarisations. The first transition at that point whose mean Kane energy is 1 eV or more lies 1.05 eV higher.", "Some polarisation reaches 1 per μm at 4.37 eV, and at 4.79 eV all of them do, a spread of 0.42 eV. The first polarisation lies at 59° from c and the last at 25° from c, 79° apart.", "Up to 11 eV, the mean ε₂, smoothed by 0.1 eV, has peaks of 2.6 at 4.9 eV and 5.8 at 5.9 eV.", "The remaining notes are on the crystal's structure and ground state.", "Its volume ends 7% smaller than in the measured structure from which it began. The calculation leaves out thermal and zero-point expansion."]}, "run_times": {"this_property": ["HSE06 single point with band energies (70 atoms, 12 k-points, bands at 8 k-points): 40 s on 32 vCPUs (Intel Xeon).", "r²SCAN+rVV10 single point with independent-particle optics (70 atoms, 36 k-points, 265 bands, k·p interpolation between the k-points): 54 s on 16 vCPUs (AMD EPYC).", "r²SCAN+rVV10 single point with independent-particle optics (70 atoms, 36 k-points, 1 k-point for the optics, 104 empty bands): 33 s on 16 vCPUs (AMD EPYC).", "Together these used 45 vCPU-minutes."]}}